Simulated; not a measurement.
{"formula": "Zr4Cr4MnFe3", "space_group": "Amm2", "property": "a calculation that gave no result", "of": {"calculation": "magnetocrystalline anisotropy", "settings": {"functional": "r2SCAN", "self-consistent": false}}, "method": {"name": "magnetocrystalline anisotropy, for the crystal as relaxed in r²SCAN", "program": "dft"}, "notes": ["The remaining notes are on the crystal's structure and ground state.", "r²SCAN puts the magnetic metals Cr, Fe and Co too low in energy beside many of their compounds, so one that has been made can seem unstable, most of all where that element is among its competing phases.", "r²SCAN can give a metal moments that are too large, or that the real one lacks, and can choose the wrong order.", "r²SCAN's large moments on Cr made several metals' volumes over 5% too large in our tests."], "caution": "The crystal's structure or ground state is in some doubt; see the notes after the results.", "structure": {"cell": {"a": 8.372, "b": 5.079, "c": 8.912}, "sites": [["Zr", "4c", 0.1912, 0, 0], ["Zr", "4c", 0.3192, 0, 0.3316], ["Cr", "4c", 0.2533, 0, 0.6631], ["Cr", "4d", 0, 0.242, 0.259], ["Mn", "2b", 0.5, 0, 0.8354], ["Fe", "2a", 0, 0, 0.5054], ["Fe", "4e", 0.5, 0.2429, 0.0806]], "relaxed_in": "r²SCAN", "starting_structure": "a calculated one, made by putting other elements into a structure from the Materials Project or the Crystallography Open Database and relaxing it with the learned potential PET-OMat"}, "ground_state": {"method": "r²SCAN", "program": "dft", "energy_above_hull_meV_per_atom": 110, "magnetic_order": "ferrimagnetic"}, "notes_on_the_results": {"notes": ["The anisotropy is not settled, since the spins' response to spin–orbit coupling comes out unstable. An unstable response may be the method's fault, or the calculated collinear order may be no minimum.", "The remaining notes are on the crystal's structure and ground state.", "In its magnetic order, a distortion strains the crystal by up to 0.7% and shifts atoms by up to 0.08 Å, which is averaged out in the structure that is given."]}, "run_times": {"this_calculation": ["r²SCAN single point with force-theorem magnetic anisotropy, stopped by an error, 3 runs (12 atoms, 224 k-points, spin-polarised): 1.9 to 5.3 min each on 16 vCPUs (AMD EPYC), summing to 10 min."]}}